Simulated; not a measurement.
{"formula": "Ca2La3Ru", "space_group": "Immm", "property": "plasma frequency and Fermi velocity", "method": {"name": "r²SCAN", "program": "The DFT code and BoltzTraP2 26.3.1", "known_error": "In our tests on 28 metals, its plasma frequencies missed the measured ones by 13% in the median and were mostly too high, most of all in the magnets Fe and FeSn, at 1.7 and 2.6 times the measured."}, "notes": ["BoltzTraP2 interpolated the bands from 1104 irreducible k-points. The sums over the Fermi surface are at 300 K, without spin–orbit coupling. The plasma frequency is Drude's, unscreened. All electrons are taken to have one mean free path λ, which isn't calculated. Correlations that make electrons heavier are left out."], "values": {"plasma_frequency_eV": 2.34, "rms_fermi_velocity_1e5_m_per_s": 2.5, "resistivity_times_mean_free_path_1e-16_ohm_m2": 25.2, "lowest_plasma_frequency_eV": 1.93, "highest_plasma_frequency_eV": 2.62, "resistivity_times_mean_free_path_along_best_axis_1e-16_ohm_m2": 20.8, "resistivity_times_mean_free_path_along_worst_axis_1e-16_ohm_m2": 32.4}, "structure": {"cell": {"a": 4.063, "b": 5.646, "c": 19.937}, "sites": [["Ca", "4i", 0, 0, 0.2008], ["La", "2a", 0, 0, 0], ["La", "4i", 0, 0, 0.4026], ["Ru", "2d", 0.5, 0, 0.5]], "relaxed_in": "r²SCAN", "starting_structure": "a calculated one from the Alexandria database"}, "ground_state": {"method": "r²SCAN", "program": "dft", "energy_above_hull_meV_per_atom": 46, "magnetic_order": "none"}, "notes_on_the_results": {"notes": ["The plasma frequency is 2.62 eV along a, 2.40 along b and 1.93 along c, with a root mean square of 2.34. On their own k-mesh, these sums have 1.27 states per eV and atom at the Fermi level.", "The resistivity times λ is 20.8 × 10⁻¹⁶ Ω m² along a, 25.0 along b and 32.4 along c, with a harmonic mean of 25.2."]}, "run_times": {"this_property": ["r²SCAN single point with band energies (6 atoms, 240 k-points, bands at 65 k-points): 22 s on 4 vCPUs (AMD EPYC).", "r²SCAN single point with band energies, 6 runs (6 atoms, 240 k-points): from 9 s (bands at 410 k-points) to 27 s (bands at 1,104 k-points) on 16 vCPUs (AMD EPYC), summing to 94 s.", "BoltzTraP2, band interpolation and Boltzmann transport, 4 runs (6 atoms): from 3 s (6 bands, 65 irreducible k-points) to 7 s (7 bands, 1,104 irreducible k-points) on 4 vCPUs (AMD EPYC), summing to 16 s.", "Together these used 28 vCPU-minutes."]}}